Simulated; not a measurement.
{"formula": "NaSnSbTe3", "space_group": "P3m1", "property": "band gap", "method": {"name": "HSE06, without phonons or spin–orbit coupling, but for the values that name the coupling", "program": "dft", "known_error": "In our tests on 27 semiconductors to which it gave under 1 eV, HSE06 missed the measured gap by 0.2 eV on average."}, "notes": ["The change that spin–orbit coupling makes to the gap is from HSE06 made self-consistent with it.", "In our tests on 16 gaps under 4 eV, HSE06 with the coupling was 0.2 eV narrower than measured on average, and it can be 1 eV narrower in an ionic crystal.", "The remaining notes are on the crystal's structure and ground state.", "The ground state's two gaps alone don't show whether spin–orbit coupling has inverted the bands."], "structure": {"cell": {"a": 4.401, "c": 11.261}, "sites": [["Na", "1a", 0, 0, 0], ["Sn", "1b", "1/3", "2/3", 0.3245], ["Sb", "1c", "2/3", "1/3", 0.6669], ["Te", "1a", 0, 0, 0.5115], ["Te", "1b", "1/3", "2/3", 0.8232], ["Te", "1c", "2/3", "1/3", 0.1755]], "relaxed_in": "r²SCAN+rVV10", "starting_structure": "a calculated one, made by putting other elements into a structure from the Materials Project or the Crystallography Open Database and relaxing it with the learned potential PET-OMat"}, "values": {"band_gap_eV": 0.75, "gap_type": "direct", "valence_top_at": "Γ", "conduction_bottom_at": "Γ", "least_direct_gap_eV": 0.75, "band_gap_with_spin_orbit_eV": 0.47, "gap_type_with_spin_orbit": "indirect, but nearly direct", "least_direct_gap_with_spin_orbit_eV": 0.48}, "ground_state": {"method": "r²SCAN+rVV10", "program": "dft", "energy_above_hull_meV_per_atom": 0, "band_gap_eV": 0.58, "band_gap_with_spin_orbit_eV": 0.34, "magnetic_order": "none"}, "run_times": {"this_property": ["HSE06 single point with band energies (6 atoms, 72 k-points, bands at 4 k-points): 34 s on 16 vCPUs (AMD EPYC).", "HSE06+SOC single point with band energies (6 atoms, 72 k-points, bands at 2 k-points): 2.9 min on 16 vCPUs (AMD EPYC).", "Together these used 55 vCPU-minutes."]}}